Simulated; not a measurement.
{"formula": "Cu2CdSnTe3S", "space_group": "Cm", "property": "Pockels effect", "method": {"name": "r²SCAN perturbation theory for χ⁽²⁾, the Raman tensors and the Born charges, and r²SCAN+rVV10 finite displacements for the vibrations at Γ, in a clamped cell at 0 K and at low optical frequency", "program": "The DFT code, with our own scripts for combining those by Veithen, Gonze and Ghosez's formula", "known_error": "The error of these figures isn't known, since our tests against measurement counted no such run."}, "notes": ["Copper's filled 3d levels lie too high in r²SCAN, which often makes the gap far too narrow, so the electrons' response may be several times too large.", "If spin–orbit coupling, which this response leaves out, makes the real gap narrower than r²SCAN's is without it, the electrons' response is probably larger, and if it closes or inverts the gap these values don't hold.", "Where a cation has a lone pair, as Pb, Bi and Sn can, r²SCAN can greatly overstate the polar distortion, as it did in PbTiO₃ and Sn₂P₂S₆.", "The remaining notes are on the crystal's structure and ground state.", "The ground state's two gaps alone don't show whether spin–orbit coupling has inverted the bands.", "r²SCAN+rVV10 puts Cu's and Ag's filled d levels too high, so such a compound's gap is typically 0.6 to 1.1 eV too narrow, and can close."], "caution": "Some of these results are doubtful; see the notes after them.", "values": {"largest_r_pm_per_V": null, "largest_n3r_pm_per_V": null, "largest_n3r_over_the_permittivity_along_the_field_pm_per_V": null}, "structure": {"cell": {"a": 8.544, "b": 8.569, "c": 7.3, "beta": 125.2}, "sites": [["Cu", "4b", 0, 0.2241, 0], ["Cd", "2a", 0.4687, 0, 0.4588], ["Sn", "2a", 0.0053, 0, 0.4693], ["Te", "2a", 0.6062, 0, 0.1873], ["Te", "4b", 0.1336, 0.25, 0.763], ["S", "2a", 0.101, 0, 0.2046]], "relaxed_in": "r²SCAN+rVV10", "starting_structure": "a calculated one from the Open Quantum Materials Database"}, "ground_state": {"method": "r²SCAN+rVV10", "program": "dft", "energy_above_hull_meV_per_atom": 32, "magnetic_order": "none"}, "notes_on_the_results": {"notes": ["This run failed a check, so its figures are only in these notes, as calculated, and aren't given as values. In r²SCAN+rVV10 the gap is only 0.18 eV, under our limit of 0.3 eV, below which a response of third order may be far off. In r²SCAN+rVV10 the least direct gap is only 0.21 eV, under our limit of 0.7 eV, below which a response of third order depends strongly on the gap, and may not be converged. In r²SCAN+rVV10 the least direct gap is only 0.21 eV, under our limit of 0.3 eV, below which the response to a field may not be converged.", "The electrons' response keeps r²SCAN's own gap, which is about 0.2 eV on its k-mesh, though a mesh can miss the band edges. The cell is clamped, as above its acoustic resonances, so the part that a piezoelectric strain adds is left out.", "r in pm/V, with its electrons' and its ions' parts in brackets, and x along a, y along b and z normal to both: r₁₃ = +26.8 (+25.5, +1.22), r₅₁ = +21.3 (+21.6, −0.30), r₃₃ = +17.0 (+17.0, +0.01), r₅₃ = +13.8 (+12.7, +1.06), r₃₁ = +11.2 (+10.9, +0.31), r₄₂ = −10.5 (−7.67, −2.80), and the other independent entries are smaller.", "The largest coefficient for any polarisation of the light and direction of the field is 47.4 pm/V, for light polarised at θ = 48° from z and φ = 0° from x, and a field at θ = 40° from z and φ = 0° from x. The clamped permittivity along that field is 15.6.", "Of that coefficient, taken as positive, the electrons give +46.4 pm/V and the ions +1.07. The ions' largest parts come from the vibrations at 45 cm⁻¹ (+0.76 pm/V, with its kinetic energy 40% on Te, 28% on Cd and 21% on Cu), 166 cm⁻¹ (+0.71 pm/V, with 60% on Cu and 39% on Te) and 135 cm⁻¹ (−0.65 pm/V, with 64% on Te and 28% on Cd).", "The electrons' refractive index n at low frequency is 3.504 for light polarised at θ = 82° from z and φ = 0° from x; 3.658 along b; 3.816 at θ = 8° from z and φ = 180° from x (x lies along a, and z is normal to a and b). A field E changes the refractive index n by −n³rE/2.", "The product n³r reaches 2231 pm/V, for about the same light and field as r.", "The ratio of n³r to the clamped permittivity along the field reaches 144 pm/V, for about the same light and field as r."]}, "run_times": {"this_property": ["r²SCAN DFPT Raman tensors and χ⁽²⁾ with their ground state (8 atoms, 4×4×4 k-mesh, 648-point k-mesh for the density and further k-points of its own for the field's response): 50 min on 16 vCPUs (AMD EPYC).", "r²SCAN+rVV10 finite-difference Γ-point phonons with their ground state (8 atoms, 180 k-points): 3.9 min on 16 vCPUs (AMD EPYC).", "r²SCAN DFPT permittivity and Born charges with their ground state (8 atoms, 180 k-points, 1,210-point k-mesh for the density and further k-points of its own for the field's response): 5.3 min on 16 vCPUs (AMD EPYC).", "Together these used 16 vCPU-hours."]}}